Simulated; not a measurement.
{"formula": "BaVSe3", "space_group": "P2_1/m", "property": "band gap", "method": {"name": "HSE06, without phonons or spin–orbit coupling", "program": "dft", "known_error": "In our tests on 44 magnetic insulators of 3d metals, HSE06 missed the measured gap, mostly an edge of absorption, by 0.7 eV on average, and was usually too wide."}, "notes": ["The least direct gap is taken within one spin.", "HSE06's band edges were sought on its k-mesh, at points where the ground state's bands lie at or near their edges, and where its own levels pointed to a narrower gap. So a place that symmetry doesn't fix is usually taken from those bands, and is only rough.", "HSE06 can open a false gap in a magnetic chalcogenide, pnictide or intermetallic compound of V, Cr, Fe, Co or Ni that is really a metal, or make a real gap far too wide: in one of our tests three times the measured one.", "Coordinates of k are in the reciprocal axes of the conventional cell.", "The remaining notes are on the crystal's structure and ground state.", "r²SCAN+rVV10 can choose the wrong magnetic order, or give one to a crystal that really has none."], "caution": "The crystal's structure or ground state is in some doubt; see the notes after the results.", "values": {"band_gap_eV": 1.11, "gap_type": "indirect", "valence_top_at": "near k = (0.25, 0, −0.56)", "conduction_bottom_at": "Γ", "least_direct_gap_eV": 1.18, "least_direct_gap_at": "near k = (0.25, 0, −0.56)"}, "structure": {"cell": {"a": 6.44, "b": 6.765, "c": 6.656, "beta": 109.94}, "sites": [["Ba", "2e", 0.2121, 0.25, 0.3044], ["V", "2e", 0.5817, 0.25, 0.9509], ["Se", "2e", 0.8565, 0.25, 0.8116], ["Se", "4f", 0.3257, 0.5071, 0.7521]], "relaxed_in": "r²SCAN+rVV10", "starting_structure": "a calculated one from the Alexandria database"}, "ground_state": {"method": "r²SCAN+rVV10", "program": "dft", "energy_above_hull_meV_per_atom": 26, "band_gap_eV": 0.68, "magnetic_order": "ferromagnetic", "kind_of_order_is_decided_in_this_method": false}, "notes_on_the_results": {"notes": ["Both edges belong to the majority spin.", "The remaining notes are on the crystal's structure and ground state.", "The crystal's relaxation began in space group P2_1/c with 20 atoms in the primitive cell, and ended within 0.03 Å of the higher symmetry of space group P2_1/m.", "The crystal lies 26 meV per atom above another structure of this formula, one from the Materials Project in space group Cmc2_1.", "Another structure of this formula, a measured one (COD 1521756) in space group P6_3/mmc, lies 12 meV per atom below the crystal.", "The magnetic order is undecided, since the lowest states are too close to rank with confidence.", "The gap depends on the order: in r²SCAN+rVV10 and on the same k-points, another state, with opposed spins and no net moment, has a gap that is 0.09 eV wider."]}, "run_times": {"this_property": ["HSE06 single point with band energies, 2 runs (10 atoms, 36 k-points, bands at 12 k-points, spin-polarised): 64 to 67 s each on 16 vCPUs (Intel Xeon).", "PBEsol+U single point, 2 runs (10 atoms, 12 k-points, spin-polarised): 8 to 12 s each on 4 vCPUs (Intel Xeon).", "PBEsol+U search for the lowest filling of the orbitals (10 atoms, 12 k-points, spin-polarised, light settings): 62 s on 4 vCPUs (Intel Xeon).", "Together these used 40 vCPU-minutes."]}}